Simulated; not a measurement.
{"formula": "Ag2SnTeS2", "space_group": "Imm2", "property": "large polarons", "method": {"name": "r²SCAN+rVV10, by Fröhlich's model and Feynman's solution of it, from the band masses, the Born charges and the vibrations at Γ, with the response to a field in r²SCAN", "program": "dft", "known_error": "In our tests on six simple semiconductors and halides, the electrons' coupling lay within 20% of the value that follows from measurements in five (listed by Devreese, arXiv:cond-mat/0004497) and was half of it in CuCl (whose measured phonon we took from memory), and holes, edges of d or f bands and compounds of Pb, Bi or Po weren't tested."}, "notes": ["Spin–orbit coupling is left out. Where an edge is made of the levels of Sn or Te, other than s levels, it can change that carrier's mass severalfold, and the other values change with the mass.", "Masses are in electron masses, at the polar phonons' energy from each band edge, and α is the Fröhlich coupling. The model leaves out short-range forces, which can trap a carrier whatever its α.", "The remaining notes are on the crystal's structure and ground state.", "r²SCAN+rVV10 puts Cu's and Ag's filled d levels too high, so such a compound's gap is typically 0.6 to 1.1 eV too narrow, and can close."], "caution": "Some of these results are doubtful; see the notes after them.", "structure": {"cell": {"a": 4.295, "b": 12.346, "c": 6.053}, "sites": [["Ag", "4d", 0, 0.3155, 0], ["Sn", "2a", 0, 0, 0.0825], ["Te", "2b", 0, 0.5, 0.284], ["S", "4d", 0, 0.1661, 0.286]], "relaxed_in": "r²SCAN+rVV10", "starting_structure": "a calculated one, made by putting other elements into a structure from the Materials Project or the Crystallography Open Database and relaxing it with the learned potential PET-OMat"}, "values": {"electron_frohlich_coupling": 0.216, "electron_polaron_binding_meV": 4.6, "electron_polaron_mass_m_e": 0.092, "hole_frohlich_coupling": 0.493, "hole_polaron_binding_meV": 10.0, "hole_polaron_mass_m_e": 0.34, "mean_longitudinal_polar_phonon_meV": 21}, "ground_state": {"method": "r²SCAN+rVV10", "program": "dft", "energy_above_hull_meV_per_atom": 67, "magnetic_order": "none"}, "notes_on_the_results": {"notes": ["ε∞ is 9.24 and ε₀ is 12.3, and 1/ε∞ − 1/ε₀, as a mean over directions, is 0.0270. The longitudinal polar modes that screen most lie between 5 and 45 meV. One mean stands for them only roughly.", "Electrons, at Γ: the conductivity mass is 0.089, and α uses ⟨√m⟩² = 0.087. Summed over the polar modes, α is 0.22, and with a mean phonon of 21 meV the length √(ħ/2mω) is 45.5 Å. The polaron is bound by 4.6 meV, and its mass is 0.092.", "Holes, at Γ: the conductivity mass is 0.29, and α uses ⟨√m⟩² = 0.41. Summed over the polar modes, α is 0.49, and with a mean phonon of 20 meV the length √(ħ/2mω) is 21.6 Å. The polaron is bound by 10 meV, and its mass is 0.34. With the band's anisotropy, the coupling adds to the polaron's mass, to first order, as α = 0.84 would in a round band. By direction and band, the masses run from about 0.067 to 8.3 or more, so one mass stands for them only roughly.", "Each band within 0.12 eV of an edge is calculated out to 0.4 Å⁻¹ from it, and interpolated smoothly between the calculated directions. The conductivity mass is from the carriers' mean squared speed in those bands, by Boltzmann's weights. Their kT is set to two fifths of the phonons' energy, so that a parabolic band's current would be carried at that energy.", "For the coupling and the range of masses, a band is taken as a parabola in each direction, which understates α and the polaron's mass where it flattens further out. Where it doesn't reach the phonons' energy, the parabola is fitted where it comes nearest to that, and is rough. In the coupling, a split-off band counts by its Boltzmann factor at 300 K, or is left out if it's over 0.04 eV away and flat in some direction. A polaron's mass is the conductivity mass times the factor that Feynman's whole solution gives for the ellipsoid that best fits its band.", "With so narrow a calculated gap, ε∞ and a light band's mass can be far off, and the polarons' values with them."]}, "run_times": {"this_property": ["r²SCAN+rVV10 finite-difference Γ-point phonons with their ground state (6 atoms, 243 k-points): 58 s on 16 vCPUs (AMD EPYC).", "r²SCAN DFPT permittivity and Born charges with their ground state (6 atoms, 243 k-points, further k-points of its own for the field's response): 52 s on 16 vCPUs (AMD EPYC).", "r²SCAN+rVV10 single point with band energies, 2 runs (6 atoms, 135 k-points): 15 s (bands at 56 k-points) and 35 s (bands at 169 k-points) on 4 vCPUs.", "Together these used 33 vCPU-minutes."]}}